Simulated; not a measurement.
{"formula": "Pd3CuZn4", "space_group": "P4/mmm", "property": "Bader charges", "method": {"name": "r²SCAN, with Bader's analysis of the density", "program": "our DFT code", "known_error": "In our tests on over 100 crystals, our DFT code's and VASP's mean charges of an element differed by 0.01 e in the median, and by about 0.3 e at most, in perchlorates, where our DFT code's match a calculation with all the electrons."}, "notes": ["Sites are numbered by element in the order of the structure's list, and are given only where an element's atoms differ by 0.05 e or more.", "A Bader charge is not an oxidation state: in a salt it's usually smaller, and in an alloy it also counts how the atoms share the space.", "Our own script averages the atoms' charges, and gives any maximum of the density on a bond between two like atoms of a non-metal or metalloid to those atoms.", "Electrons between the atoms, as in an electride, count as an atom's unless the density has a maximum there."], "structure": {"cell": {"a": 2.931, "c": 12.631}, "sites": [["Pd", "1a", 0, 0, 0], ["Pd", "2g", 0, 0, 0.2563], ["Cu", "1b", 0, 0, 0.5], ["Zn", "2h", 0.5, 0.5, 0.1289], ["Zn", "2h", 0.5, 0.5, 0.3851]], "relaxed_in": "r²SCAN", "starting_structure": "a calculated one from the Alexandria database"}, "values": {"mean_charges_e": {"Pd": -0.48, "Cu": -0.17, "Zn": 0.4}, "charges_of_unlike_sites_e": {"Zn1": 0.47, "Zn2": 0.33}, "mean_basin_volumes_Å3": {"Pd": 16.7, "Cu": 12.8, "Zn": 11.4}}, "ground_state": {"method": "r²SCAN", "program": "our DFT code", "energy_above_hull_meV_per_atom": 12, "magnetic_order": "none"}, "run_times": {"this_property": ["Our DFT code, r²SCAN single point with Bader charges (8 atoms, 864 k-points): 28 s on 4 vCPUs (AMD EPYC)."]}}